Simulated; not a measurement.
{"material": "amorphous Al₅₄B₂₆Si₂₀ oxynitride with 5% N", "family": "silicate glasses and oxynitrides", "design": {"base": "Al", "second": "Si", "second_percent": 20, "third": "B", "third_percent": 26, "fourth": null, "fourth_percent": 0, "nitrogen": 5}, "nominal_atomic_percent": {"Al": 21.09, "B": 10.15, "N": 3.05, "O": 57.9, "Si": 7.81}, "method": "One cell of this glass, which learned potentials quenched from the melt and DFT then relaxed. One cell's values scatter about the glass's. Springs kept the hot anions from pairing. So fast a quench leaves more disorder than a real glass has, and the composition may really crystallise or unmix. VASP then calculated the cells in r²SCAN+rVV10 at one k-point, without spin. A cell counts as relaxed if no force is over 0.15 eV/Å. A learned potential proposes how the ions follow a strain or a field, and directions in which it slides are pinned. That can leave one cell's modulus a fifth too high. The moduli are Voigt's averages, an upper bound. Neighbours are counted within 1.32 times the cation's usual distance to its three nearest anions, and their means are over the cations. The mean bond length averages each kind of bond's median. The formation energy is from the elements' crystals and molecules, whose runs had their own cutoff and k-meshes, with no correction. The electrons' responses are plain r²SCAN's. The spectrum is of independent electrons on a finer mesh, with the empty bands raised by HSE06's shift. Tauc's line is fitted where α is 30,000 to 200,000 per cm, and no gap is given where it ends well below the cells' lowest transitions. The index is at 633 nm, from ε∞ in a finite field, with that spectrum's dispersion.", "check_against_measurements": {"summary": "Against measurements on dense films and bulk glasses of oxides and oxynitrides, this method's mean error, and its root-mean-square error in a change, were: density 1% low and 5% (45 cases); Young's modulus 18% low and 21% (29 cases); index 1% high and 3% (34 cases); dielectric constant κ 3% low and 37% (76 cases); Tauc gap 13% low and 23% (31 cases, and 1 with no value). Over amorphous materials of all sorts, they were 1% high and 2% for 50 bond lengths, and 1% high and 13% for 53 coordination numbers. No formation energy or thermal conductivity was compared.", "properties": {"density": {"bar": "met", "least_change_taken_as_resolved": "12%"}, "Young's modulus": {"bar": "missed, with an error in a change of 21% (23% among films), against a bar of 11% and 64% for predicting no change", "least_change_taken_as_resolved": "26%"}, "refractive index": {"bar": "missed, with an error in a change of 4.1% among films, against a bar of 3.5% and 19% for predicting no change", "least_change_taken_as_resolved": "7%"}, "dielectric constant κ": {"bar": "missed, with an error in a change of 37% (45% among films), against a bar of 15% and 90% for predicting no change", "least_change_taken_as_resolved": "57%"}, "Tauc gap": {"bar": "missed, with an error in a change of 23%, against a bar of 9% and 39% for predicting no change", "least_change_taken_as_resolved": "26%"}, "mean bond length": {"bar": "missed, with an error in a change of 2.7% among films, against a bar of 2% and 22% for predicting no change", "least_change_taken_as_resolved": "4%"}, "mean coordination number": {"bar": "missed, with an error in a change of 13% (15% among films), against a bar of 10% and 69% for predicting no change", "least_change_taken_as_resolved": "17%"}}}, "atoms_in_the_cell": {"Al": 21, "B": 10, "N": 3, "O": 58, "Si": 8}, "density_g_per_cm3": 2.635, "youngs_modulus_gpa": 99.064, "mean_coordination": 4.026, "mean_bond_length_angstrom": 1.69, "formation_energy_ev_per_atom": -2.836, "bulk_modulus_gpa": 67.117, "shear_modulus_gpa": 39.499, "failures": [], "structure_from_the_learned_potential": {"cubic_cell_side_angstrom": 10.6, "positions_angstrom": {"Al": [[7.67, 8.2, 1.357], [6.39, 3.256, 3.583], [10.328, 1.009, 5.772], [5.436, 10.146, 1.089], [3.803, 1.555, 9.969], [7.593, 4.378, 9.647], [1.368, 0.496, 9.335], [9.142, 7.432, 9.353], [10.478, 5.237, 9.78], [8.184, 4.467, 6.652], [4.725, 7.687, 5.043], [0.786, 8.388, 7.92], [6.28, 8.621, 9.008], [2.729, 0.206, 7.0], [5.054, 5.374, 7.628], [1.731, 7.703, 2.793], [1.975, 5.876, 8.26], [4.507, 4.875, 10.199], [9.064, 1.875, 8.278], [5.424, 10.13, 6.629], [8.646, 9.558, 6.901]], "B": [[3.784, 8.022, 7.648], [7.682, 6.476, 7.458], [6.651, 1.125, 9.903], [3.82, 8.772, 2.687], [2.668, 9.749, 0.701], [9.044, 1.621, 3.053], [0.255, 8.744, 5.081], [6.68, 6.173, 3.09], [0.693, 6.395, 5.847], [0.934, 3.276, 7.506]], "N": [[0.867, 4.078, 8.697], [0.48, 4.186, 0.505], [2.737, 8.855, 1.793]], "O": [[3.652, 2.846, 4.92], [3.834, 0.031, 0.471], [2.017, 1.905, 10.523], [7.651, 9.131, 2.906], [7.706, 2.248, 2.883], [10.491, 2.509, 7.019], [4.88, 3.726, 7.107], [8.085, 8.547, 5.552], [4.285, 5.286, 1.276], [7.695, 3.355, 0.446], [1.393, 6.136, 2.227], [7.931, 1.204, 9.548], [10.515, 1.691, 9.438], [3.792, 9.311, 6.826], [1.217, 10.108, 7.801], [8.176, 3.479, 8.144], [2.94, 1.009, 8.534], [9.612, 8.695, 8.145], [6.592, 0.964, 0.827], [3.499, 7.888, 3.786], [6.78, 9.732, 7.674], [4.579, 1.05, 6.455], [8.98, 8.159, 0.285], [0.623, 8.516, 3.836], [5.474, 1.183, 9.325], [10.268, 4.232, 2.869], [8.945, 3.953, 5.212], [9.682, 1.428, 4.169], [4.684, 8.107, 8.71], [0.991, 3.409, 4.734], [6.658, 4.938, 3.542], [7.436, 7.36, 8.484], [6.294, 2.66, 5.205], [6.252, 7.171, 4.116], [5.708, 9.263, 5.097], [5.014, 9.383, 2.584], [7.09, 6.649, 1.922], [0.599, 7.783, 6.11], [5.005, 2.945, 2.588], [8.905, 0.718, 6.945], [8.807, 5.635, 9.825], [1.441, 5.632, 6.618], [3.582, 5.393, 8.798], [1.624, 9.821, 10.472], [4.393, 6.923, 6.609], [0.023, 5.925, 4.775], [5.997, 5.028, 9.303], [4.163, 3.164, 0.132], [6.729, 5.647, 6.863], [2.408, 3.691, 2.302], [9.319, 1.317, 1.706], [8.93, 6.042, 7.182], [6.4, 8.974, 0.164], [2.182, 3.15, 6.986], [1.737, 1.033, 5.636], [10.263, 9.824, 5.623], [2.453, 7.651, 8.004], [0.448, 6.786, 9.095]], "Si": [[4.898, 2.611, 5.983], [10.297, 4.357, 4.464], [1.037, 4.585, 2.022], [3.936, 3.757, 1.736], [0.884, 2.953, 10.068], [7.894, 1.979, 1.2], [2.166, 2.632, 5.451], [7.088, 8.649, 4.321]]}}, "structure_relaxed_by_dft": {"cubic_cell_side_angstrom": 10.561, "positions_angstrom": {"Al": [[7.659, 8.167, 1.387], [6.402, 3.19, 3.529], [10.264, 1.027, 5.741], [5.412, 10.101, 1.105], [3.782, 1.542, 9.921], [7.566, 4.394, 9.641], [1.355, 0.481, 9.29], [9.126, 7.426, 9.358], [10.454, 5.22, 9.757], [8.168, 4.473, 6.645], [4.692, 7.669, 5.044], [0.788, 8.365, 7.904], [6.264, 8.586, 8.999], [2.715, 0.218, 6.947], [5.049, 5.359, 7.584], [1.745, 7.676, 2.807], [1.96, 5.848, 8.212], [4.481, 4.867, 10.156], [9.036, 1.894, 8.254], [5.404, 10.108, 6.621], [8.618, 9.527, 6.895]], "B": [[3.77, 7.99, 7.629], [7.688, 6.489, 7.424], [6.608, 1.132, 9.886], [3.81, 8.743, 2.681], [2.669, 9.671, 0.662], [9.042, 1.602, 2.994], [0.237, 8.736, 5.065], [6.639, 6.123, 3.096], [0.633, 6.382, 5.823], [0.933, 3.279, 7.462]], "N": [[0.869, 4.063, 8.664], [0.505, 4.17, 0.511], [2.746, 8.779, 1.757]], "O": [[3.634, 2.851, 4.859], [3.829, 0.01, 0.437], [2.008, 1.872, 10.496], [7.646, 9.079, 2.939], [7.712, 2.202, 2.811], [10.443, 2.508, 6.983], [4.91, 3.725, 7.014], [8.051, 8.447, 5.598], [4.268, 5.266, 1.277], [7.66, 3.375, 0.468], [1.391, 6.103, 2.266], [7.93, 1.253, 9.62], [10.473, 1.687, 9.396], [3.778, 9.273, 6.797], [1.208, 10.08, 7.74], [8.15, 3.489, 8.142], [2.919, 1.012, 8.489], [9.583, 8.686, 8.148], [6.536, 0.957, 0.825], [3.466, 7.866, 3.79], [6.755, 9.714, 7.676], [4.517, 1.042, 6.419], [8.98, 8.151, 0.33], [0.639, 8.522, 3.826], [5.464, 1.205, 9.253], [10.192, 4.209, 2.844], [8.869, 3.92, 5.192], [9.681, 1.439, 4.119], [4.668, 8.083, 8.699], [0.98, 3.453, 4.712], [6.6, 4.886, 3.55], [7.431, 7.348, 8.473], [6.27, 2.525, 5.124], [6.209, 7.126, 4.126], [5.704, 9.229, 5.106], [4.988, 9.391, 2.616], [7.064, 6.616, 1.935], [0.571, 7.772, 6.094], [5.002, 2.895, 2.544], [8.841, 0.73, 6.94], [8.789, 5.637, 9.818], [1.388, 5.606, 6.582], [3.563, 5.355, 8.746], [1.626, 9.732, 10.387], [4.385, 6.884, 6.599], [10.499, 5.927, 4.756], [5.973, 5.027, 9.267], [4.134, 3.155, 0.11], [6.729, 5.649, 6.838], [2.399, 3.656, 2.311], [9.339, 1.292, 1.641], [8.937, 6.032, 7.163], [6.384, 8.927, 0.195], [2.182, 3.144, 6.94], [1.707, 1.042, 5.59], [10.166, 9.805, 5.599], [2.438, 7.618, 7.968], [0.455, 6.768, 9.072]], "Si": [[4.881, 2.585, 5.913], [10.211, 4.349, 4.437], [1.03, 4.559, 2.036], [3.923, 3.729, 1.729], [0.891, 2.937, 10.034], [7.913, 1.935, 1.097], [2.15, 2.638, 5.398], [7.072, 8.581, 4.347]]}}, "run_times": ["melt and quench on the learned potential PET-MAD-S 1.6 (with VASP's single points, to correct its pressure), 6 runs (97 to 100 atoms): 4,917 to 8,740 s each on 4 vCPUs (AMD EPYC, Intel Xeon).", "r²SCAN+rVV10 relaxation in VASP, 6 runs (97 to 100 atoms): 193 to 576 s each on 16 vCPUs (AMD EPYC, Intel Xeon).", "r²SCAN response to a field in VASP, 4 runs (97 to 100 atoms): 395 to 1,052 s each on 16 vCPUs (AMD EPYC, Intel Xeon).", "r²SCAN+rVV10 force constants in VASP, 4 runs (97 to 100 atoms): 338 to 658 s each on 16 vCPUs (AMD EPYC, Intel Xeon).", "r²SCAN+rVV10 elastic constants in VASP, 6 runs (97 to 100 atoms): 496 to 932 s each on 16 vCPUs (AMD EPYC, Intel Xeon).", "HSE06 levels in VASP, 4 runs (97 to 100 atoms): 110 to 151 s each on 16 vCPUs (AMD EPYC, Intel Xeon).", "r²SCAN optical spectrum in VASP, 4 runs (97 to 100 atoms): 347 to 833 s each on 16 vCPUs (AMD EPYC, Intel Xeon)."]}